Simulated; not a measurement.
{"formula": "BaZn", "space_group": "Pm-3m", "property": "orbital make-up of the electronic states", "method": {"name": "r²SCAN, with Löwdin's projections of the states", "program": "our DFT code", "known_error": "In our tests on 61 crystals, our DFT code and VASP agreed within 0.05 eV on a centre and 1 point on a share nine times in ten, but another choice of orbitals often changes a share by 10 to 60% of itself, and typically moves a centre by 0.1 eV, or by 0.3 for an early metal's d and 0.7 for a metal's p."}, "notes": ["Our DFT code projects the states on free atoms' orbitals, made orthogonal by Löwdin's method, and our own script averages over energy, so counts and shares are approximate.", "A shell's centre is the mean energy of the middle 80% of its filled states, over all its element's atoms, and its marks are the means around their 10% and 90% points. Its count includes its share of the bonds, so a formally empty shell has one too.", "In our tests against measurement (in arXiv:1505.05245 and arXiv:2007.11150), r²SCAN put the d states of Zn and Cd 1.6 to 3.2 eV too high.", "Energies are from the Fermi level, and states are counted down to −17 eV. A shell may have gaps between its marks, so its centre is a mean and needn't be a level. Weight in a distant band can pull a mark far out, and the centre too.", "Densities of states are of both spins, and are converged to about 5%, except beside narrow peaks and in dips. Those at the Fermi level are averaged over about 0.1 eV, so beside a steep edge they take in its tail.", "The rest of the states lies in shells that aren't named, such as most elements' outer s, or in no orbital, as between the atoms. Most metals' empty p shells aren't projected on, so their neighbours' counts and shares take in part of that weight.", "The empty d shell of Ba is projected on for the shares, and not for the counts.", "The d shell of Ba is wide enough to take in part of the neighbours' states, so its weight at the Fermi level can be too high.", "These states are calculated without spin–orbit coupling, which would split Ba 5p.", "The remaining notes are on the crystal's structure and ground state.", "A real form can lie above another if it is made at high pressure or temperature. DFT can also misrank two forms, as r²SCAN puts rutile above anatase, and hcp Co above bcc."], "caution": "The crystal's structure or ground state is in some doubt; see the notes after the results.", "values": {"filled_shells": {"Ba 5p": {"electrons_per_atom": 6.0, "centre_eV": -14.09, "lower_mark_eV": -14.4, "upper_mark_eV": -13.8}, "Zn 3d": {"electrons_per_atom": 10.0, "centre_eV": -7.2, "lower_mark_eV": -7.2, "upper_mark_eV": -7.2}}, "states_at_the_fermi_level_per_eV_per_atom": 0.72, "mean_states_per_eV_per_atom_in_ranges_from_the_fermi_level": {"−1.5 to 0 eV": 0.66, "−0.3 to 0 eV": 0.94, "0 to 0.3 eV": 0.66, "0 to 1.5 eV": 0.72}, "shares_at_the_fermi_level_percent": {"Ba 5d": 63, "the rest": 36}, "states_at_the_fermi_level_per_eV_per_atom_of_its_element": {"Ba 5d": 0.91, "Zn 3d": 0.005}}, "structure": {"cell": {"a": 4.08}, "sites": [["Ba", "1a", 0, 0, 0], ["Zn", "1b", 0.5, 0.5, 0.5]], "relaxed_in": "r²SCAN", "starting_structure": "a calculated one from the Materials Project"}, "ground_state": {"method": "r²SCAN", "program": "our DFT code", "energy_above_hull_meV_per_atom": 31, "magnetic_order": "none"}, "notes_on_the_results": {"notes": ["Within 1.5 eV of the Fermi level the density of states, per eV and atom and averaged over about 0.1 eV, is highest (1.29) at +0.85 eV. It stays above half of that from +0.33 to +1.08 eV. Within 1.5 eV of the Fermi level it is lowest (0.098) at the lower end of that range.", "The remaining notes are on the crystal's structure and ground state.", "Another structure of this formula, one built by analogy with a form of SrZn, in space group Pnma, lies 19 meV per atom below the crystal."]}, "run_times": {"this_property": ["Our DFT code, r²SCAN single point with density of states, 2 runs (2 atoms, 9×9×9 k-mesh, 16×16×16 k-mesh for the density of states): 6 to 7 s each on 4 vCPUs (AMD EPYC).", "Of these, the runs added for the analysis of the shells (methods run: r²SCAN) used 24 vCPU-seconds.", "Of these, the runs added for the analysis of the Fermi level (methods run: r²SCAN) used 28 vCPU-seconds.", "A calculation may also rest on runs that weren't added for it."]}}